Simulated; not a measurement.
{"formula": "NiRhGaAl", "space_group": "Pmmm", "property": "optical response and colour of a metal", "method": {"name": "r²SCAN", "program": "dft", "known_error": "In our tests on 21 metals, its reflectance near 633 nm missed the measured one by 4 percentage points in the median, but by 19 to 28 in copper, TiN and AuAl₂, and in an earlier test by 38 in VN."}, "notes": ["The spectrum is that of independent particles, without local fields or spin–orbit coupling. The free electrons' damping isn't calculated, but taken as 0.1 eV. The transitions between bands are smeared by 0.1 eV, and their lifetimes, which would smooth peaks and dips, are left out.", "A reflectance is a flat surface's at normal incidence, and the colour is that of its mirror reflection in daylight. They and ε are means over polarisations. The film is free-standing and has that mean ε, and the sunlight is AM1.5G. The sphere is far smaller than the wavelength, and a value for a range is a mean over photon energy.", "The lowest plasmon is taken as the first energy at which ε₁ rises through zero with an ε₂ under 2, or under 5 if that zero is sharp. The strongest peak of energy loss can lie far higher. Over 8 eV ε₁ often grazes zero, so the plasmon can be many eV wide, and another zero could have counted. Its energy hasn't been tested against measurement."], "structure": {"cell": {"a": 3.264, "b": 3.928, "c": 3.97}, "sites": [["Ni", "1a", 0, 0, 0], ["Rh", "1g", 0, 0.5, 0.5], ["Ga", "1f", 0.5, 0.5, 0], ["Al", "1d", 0.5, 0, 0.5]], "relaxed_in": "r²SCAN", "starting_structure": "a calculated one from the Alexandria database"}, "values": {"unscreened_plasma_energy_of_free_electrons_eV": 6.34, "least_unscreened_plasma_energy_over_polarisations_eV": 5.01, "polarisation_of_plasmon_and_onset": "along a", "lowest_plasmon_eV": 18.96, "interband_onset_eV": null, "reflectance_percent": {"450 nm": 47, "550 nm": 46, "633 nm": 50, "650 nm": 50}, "permittivity_at_633_nm": {"ε1": -0.47, "ε2": 12}, "interband_ε2": {"0.5 eV": 32, "0.75 eV": 21, "1 eV": 15, "1.25 eV": 12, "1.5 eV": 11, "2 eV": 11, "3 eV": 9.4, "5 eV": 7.1}, "plasmonic_quality_−ε1/ε2_at_633_nm": 0.04, "colour_CIELAB": {"L*": 74, "a*": 2, "b*": 1, "C*": 2}, "sunlight_absorbed_by_an_opaque_piece_percent": 41, "daylight_through_a_10_nm_film_percent": 35, "width_of_hyperbolic_range_eV": 0.0, "absorption_of_a_small_sphere_in_water_um2_per_um3": {"400 to 700 nm": 20, "700 to 1350 nm": 7.4}, "mean_interband_ε2_from_800_to_2500_nm": 17}, "ground_state": {"method": "r²SCAN", "program": "dft", "energy_above_hull_meV_per_atom": 100, "magnetic_order": "none"}, "notes_on_the_results": {"notes": ["The free electrons' plasma energy is 6.34 eV (8.2 along a, 5.3 along b and 5.0 along c). The plasmon is given for light polarised along a, where the crystal conducts best. That polarisation's ε₁ first rises through zero at 3.19 eV, but with an ε₂ of 8.9 that is too damped to count as a plasmon. The lowest zero that is sharp, or has little loss, is the plasmon at 18.96 eV.", "Up to 8 eV, the mean ε₂ of the transitions between bands has local peaks of 33 at 0.5 eV and 10 at 5.8 eV. For light polarised along a, the ε₂ of the transitions between bands is already over 1 at 0.3 eV, the lowest energy that is looked at, so no onset is given. A clear window, in which it stays under 1 just above the plasmon, is looked for only where the plasmon lies under 5 eV.", "At 633 nm, by axis, ε is −8.4 + 10i along a, 3.5 + 12i along b and 3.5 + 13i along c. Depending on the polarisation, it reflects 64% along a, 42% along b and 43% along c, a contrast of 23 points by the unrounded values.", "Between 0.5 and 5 eV, a small sphere of it in water absorbs with its most prominent peak at 4.36 eV, where its cross-section for each volume is 45 μm² per μm³ and ε is −0.18 + 6.9i for the polarisation that absorbs most. The sphere's plasmon needs ε₁ near −3.5 and a small ε₂.", "From 1.60 eV to 3.18 eV, ε₁ is negative for one polarisation and positive for another, and that is the widest of several such stretches. But to count as hyperbolic it has to be larger in size than ε₂ in both, and no such range is 0.05 eV wide. Within that stretch it comes nearest at 2.00 eV, where ε is −7.7 + 9.9i along a, 3.6 + 13i along b and 3.5 + 13i along c."]}, "run_times": {"this_property": ["r²SCAN single point with independent-particle optics (4 atoms, 1,120 k-points, 560-point k-mesh for the optics, 54 bands, k·p interpolation between the k-points): 56 s on 4 vCPUs (Intel Xeon)."]}}